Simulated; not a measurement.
{"formula": "W3MoSe8", "space_group": "P-6m2", "property": "shifts of the vibrations at Γ with pressure", "method": {"name": "harmonic modes at Γ, from force constants by displacements in r²SCAN+rVV10, in cells with 2% less and more volume, with the shape and atoms relaxed", "program": "The DFT code, with our own scripts for the modes and their slopes", "known_error": "In our tests on 14 insulators without moments, half of 62 measured slopes, all under 10 cm⁻¹ per GPa, were met within 0.4, and nine in ten within 1.1."}, "notes": ["A Grüneisen parameter is −d ln ν/d ln V, and a slope is that times the frequency over the bulk modulus, both at zero pressure and 0 K.", "Under 50 cm⁻¹ neither a Grüneisen parameter nor a slope counts as a value, since a small error in the forces can change them much.", "In our tests, two codes' Grüneisen parameters differed by up to 0.15 for lines above 170 cm⁻¹, and mostly by up to 0.4 for those from 90 to 150, and none under 90 was compared. For a line near 90 cm⁻¹ that pressure softens fast, they were −5.9 and −4.4.", "Polar modes are taken at their transverse frequencies.", "The values leave out spin–orbit coupling."], "caution": "Some of these results are doubtful; see the notes after them.", "values": {"highest_mode_slope_cm-1_per_GPa": 2.0, "highest_mode_gruneisen_parameter": 0.22, "least_gruneisen_parameter_of_modes_from_50_cm-1": 0.2, "modes": [{"frequency_cm-1": 15, "symmetry": "E″", "allowed_in": "Raman", "gruneisen_parameter": null, "slope_cm-1_per_GPa": null, "kinetic_energy_and_motion": "W 54%, Se 46%"}, {"frequency_cm-1": 16, "symmetry": "E′", "allowed_in": "Raman and infrared", "gruneisen_parameter": null, "slope_cm-1_per_GPa": null, "kinetic_energy_and_motion": "Se 53%, W 32%, Mo 15%"}, {"frequency_cm-1": 23, "symmetry": "E′", "allowed_in": "Raman and infrared", "gruneisen_parameter": null, "slope_cm-1_per_GPa": null, "kinetic_energy_and_motion": "Se 52%, W 33%, Mo 15%"}, {"frequency_cm-1": 26, "symmetry": "A1′", "allowed_in": "Raman", "gruneisen_parameter": null, "slope_cm-1_per_GPa": null, "kinetic_energy_and_motion": "W 54%, Se 46%"}, {"frequency_cm-1": 28, "symmetry": "A2″", "allowed_in": "infrared", "gruneisen_parameter": null, "slope_cm-1_per_GPa": null, "kinetic_energy_and_motion": "Se 52%, W 33%, Mo 15%"}, {"frequency_cm-1": 39, "symmetry": "A2″", "allowed_in": "infrared", "gruneisen_parameter": null, "slope_cm-1_per_GPa": null, "kinetic_energy_and_motion": "Se 52%, W 33%, Mo 16%"}, {"frequency_cm-1": 169, "symmetry": "E″", "allowed_in": "Raman", "gruneisen_parameter": 0.3, "slope_cm-1_per_GPa": 1.2, "kinetic_energy_and_motion": "Se 100%"}, {"frequency_cm-1": 175, "symmetry": "E″", "allowed_in": "Raman", "gruneisen_parameter": 0.22, "slope_cm-1_per_GPa": 1.0, "kinetic_energy_and_motion": "Se 100%"}, {"frequency_cm-1": 175, "symmetry": "E′", "allowed_in": "Raman and infrared", "gruneisen_parameter": 0.26, "slope_cm-1_per_GPa": 1.1, "kinetic_energy_and_motion": "Se 100%"}, {"frequency_cm-1": 176, "symmetry": "E″", "allowed_in": "Raman", "gruneisen_parameter": 0.3, "slope_cm-1_per_GPa": 1.4, "kinetic_energy_and_motion": "Se 100%"}, {"frequency_cm-1": 245, "symmetry": "A1′", "allowed_in": "Raman", "gruneisen_parameter": 0.28, "slope_cm-1_per_GPa": 1.8, "kinetic_energy_and_motion": "Se 100%; stretches Mo–Se"}, {"frequency_cm-1": 248, "symmetry": "E′", "allowed_in": "Raman and infrared", "gruneisen_parameter": 0.2, "slope_cm-1_per_GPa": 1.3, "kinetic_energy_and_motion": "Se 54%, W 46%; stretches W–Se"}, {"frequency_cm-1": 248, "symmetry": "E″", "allowed_in": "Raman", "gruneisen_parameter": 0.21, "slope_cm-1_per_GPa": 1.3, "kinetic_energy_and_motion": "Se 54%, W 46%; stretches W–Se"}, {"frequency_cm-1": 248, "symmetry": "E′", "allowed_in": "Raman and infrared", "gruneisen_parameter": 0.21, "slope_cm-1_per_GPa": 1.3, "kinetic_energy_and_motion": "Se 54%, W 46%; stretches W–Se"}, {"frequency_cm-1": 251, "symmetry": "A1′", "allowed_in": "Raman", "gruneisen_parameter": 0.22, "slope_cm-1_per_GPa": 1.4, "kinetic_energy_and_motion": "Se 100%; stretches W–Se"}, {"frequency_cm-1": 253, "symmetry": "A2″", "allowed_in": "infrared", "gruneisen_parameter": 0.29, "slope_cm-1_per_GPa": 1.9, "kinetic_energy_and_motion": "Se 100%; stretches W–Se"}, {"frequency_cm-1": 254, "symmetry": "A1′", "allowed_in": "Raman", "gruneisen_parameter": 0.4, "slope_cm-1_per_GPa": 2.6, "kinetic_energy_and_motion": "Se 100%; stretches W–Se"}, {"frequency_cm-1": 287, "symmetry": "E′", "allowed_in": "Raman and infrared", "gruneisen_parameter": 0.23, "slope_cm-1_per_GPa": 1.7, "kinetic_energy_and_motion": "Mo 62%, Se 38%; stretches Mo–Se"}, {"frequency_cm-1": 308, "symmetry": "A2″", "allowed_in": "infrared", "gruneisen_parameter": 0.2, "slope_cm-1_per_GPa": 1.6, "kinetic_energy_and_motion": "Se 54%, W 46%; stretches W–Se"}, {"frequency_cm-1": 309, "symmetry": "A1′", "allowed_in": "Raman", "gruneisen_parameter": 0.24, "slope_cm-1_per_GPa": 1.9, "kinetic_energy_and_motion": "Se 54%, W 46%; stretches W–Se"}, {"frequency_cm-1": 310, "symmetry": "A2″", "allowed_in": "infrared", "gruneisen_parameter": 0.27, "slope_cm-1_per_GPa": 2.1, "kinetic_energy_and_motion": "Se 55%, W 45%; stretches W–Se"}, {"frequency_cm-1": 355, "symmetry": "A2″", "allowed_in": "infrared", "gruneisen_parameter": 0.22, "slope_cm-1_per_GPa": 2.0, "kinetic_energy_and_motion": "Mo 62%, Se 38%; stretches Mo–Se"}], "bulk_modulus_GPa": 39, "percent_change_of_axes_for_1_percent_of_volume": {"a": 0.12, "c": 0.76}}, "structure": {"cell": {"a": 3.301, "c": 26.271}, "sites": [["W", "1a", 0, 0, 0], ["W", "2h", "1/3", "2/3", 0.2502], ["Mo", "1b", 0, 0, 0.5], ["Se", "2g", 0, 0, 0.1869], ["Se", "2g", 0, 0, 0.3136], ["Se", "2h", "1/3", "2/3", 0.0634], ["Se", "2h", "1/3", "2/3", 0.4369]], "relaxed_in": "r²SCAN+rVV10", "starting_structure": "an ordered model of a disordered alloy, made by putting other elements into a structure from the Materials Project or the Crystallography Open Database and relaxing it with the learned potential PET-OMat"}, "ground_state": {"method": "r²SCAN+rVV10", "program": "dft", "energy_above_hull_meV_per_atom": 1, "magnetic_order": "none"}, "notes_on_the_results": {"notes": ["The lowest frequency is too near zero to tell whether the crystal would distort, since for such a vibration a real one under 20 cm⁻¹ can't be told from an imaginary one.", "In its harmonic spectrum, by frozen waves, a mode at Γ or on the zone's boundary is too soft, beside the calculation's noise, to be sure of its frequency or that it's real.", "The remaining notes are on the crystal's structure and ground state.", "At its size, the gap in r²SCAN+rVV10 is typically 20 to 40% too narrow, by our tests, and can be under half the real one."]}, "run_times": {"this_property": ["r²SCAN+rVV10 relaxation in a fixed cell, 5 runs (12 atoms, 242 k-points): from 10 s (1 step) to 28 s (4 steps) on 16 vCPUs, summing to 1.7 min.", "r²SCAN+rVV10 finite-difference Γ-point phonons with their ground state, 4 runs (12 atoms): from 3.0 min (200 k-points) to 5.9 min (450 k-points) on 16 vCPUs (AMD EPYC), summing to 18 min.", "Together these used 5.3 vCPU-hours."]}}